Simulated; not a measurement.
{"formula": "Y2Cu3Zn", "space_group": "Cm", "property": "plasma frequency and Fermi velocity", "method": {"name": "r²SCAN", "program": "The DFT code and BoltzTraP2 26.3.1", "known_error": "In our tests on 28 metals, its plasma frequencies missed the measured ones by 13% in the median and were mostly too high, most of all in the magnets Fe and FeSn, at 1.7 and 2.6 times the measured."}, "notes": ["BoltzTraP2 interpolated the bands from 1378 irreducible k-points. The sums over the Fermi surface are at 300 K, without spin–orbit coupling. The plasma frequency is Drude's, unscreened. All electrons are taken to have one mean free path λ, which isn't calculated. Correlations that make electrons heavier are left out."], "values": {"plasma_frequency_eV": 3.97, "rms_fermi_velocity_1e5_m_per_s": 4.13, "resistivity_times_mean_free_path_1e-16_ohm_m2": 14.4, "lowest_plasma_frequency_eV": 3.18, "highest_plasma_frequency_eV": 4.82, "resistivity_times_mean_free_path_along_best_axis_1e-16_ohm_m2": 11.5, "resistivity_times_mean_free_path_along_worst_axis_1e-16_ohm_m2": 20.1}, "structure": {"cell": {"a": 9.697, "b": 4.311, "c": 6.885, "beta": 131.18}, "sites": [["Y", "2a", 0, 0, 0], ["Y", "2a", 0.0959, 0, 0.5932], ["Cu", "2a", 0.3786, 0, 0.1857], ["Cu", "2a", 0.3875, 0, 0.5813], ["Cu", "2a", 0.7078, 0, 0.0087], ["Zn", "2a", 0.7166, 0, 0.4031]], "relaxed_in": "r²SCAN", "starting_structure": "a calculated one from the Alexandria database"}, "ground_state": {"method": "r²SCAN", "program": "dft", "energy_above_hull_meV_per_atom": 6, "magnetic_order": "none"}, "notes_on_the_results": {"notes": ["The plasma frequency is 4.82 eV along b, 3.72 at 3° from c and 3.18 at 3° from the normal to the bc plane, with a root mean square of 3.97. On their own k-mesh, these sums have 0.64 states per eV and atom at the Fermi level.", "The resistivity times λ is 11.5 × 10⁻¹⁶ Ω m² along b, 14.0 along c and 20.1 normal to the bc plane, with a harmonic mean of 14.4."]}, "run_times": {"this_property": ["r²SCAN single point with band energies (6 atoms, 486 k-points, bands at 186 k-points): 29 s on 4 vCPUs (AMD EPYC).", "r²SCAN single point with band energies, 4 runs (6 atoms, 486 k-points): from 16 s (bands at 554 k-points) to 20 s (bands at 1,378 k-points) on 16 vCPUs (AMD EPYC), summing to 68 s.", "BoltzTraP2, band interpolation and Boltzmann transport, 3 runs (6 atoms, 5 bands): from 6 s (554 irreducible k-points) to 10 s (1,378 irreducible k-points) on 4 vCPUs (Intel Xeon), summing to 24 s.", "Together these used 22 vCPU-minutes."]}}